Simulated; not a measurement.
{"formula": "Ag3BiO3", "space_group": "I4_1", "property": "point defect", "of": {"defect": "interstitial Bi"}, "method": {"name": "HSE06 supercell at one k-point, with the atoms held where r²SCAN left them after a search in PBEsol, and corrected for its size", "program": "VASP 6.6.1, with our DFT code for the band gap and the permittivities, and pydefect 0.10.1 for the correction"}, "notes": ["Charges from +3 to −1 were calculated, in a supercell of 112 atoms whose images lie 11.0 Å apart. There, at one mean-value k-point, away from Γ, VASP relaxed 21 defect structures with PBEsol, and then, with r²SCAN, the best at each charge that the defect held. A relaxation stops, often at its first step in the second functional, once it is predicted to gain under 4 meV more in the first or 8 meV in the second, and that gain is counted. One that runs out of steps may have up to 50 meV left. The size correction (after Kumagai and Oba) uses a static permittivity of 15.0 to 17.0 by axis.", "The search stops at a charge of +3, though the defect has more electrons to lose. So a level may be missing where the Fermi level is low.", "The remaining notes are on the crystal's structure and ground state.", "r²SCAN puts Cu's and Ag's filled d levels too high, so such a compound's gap is typically 0.8 to 1.5 eV too narrow, and can close."], "caution": "Some of these results are doubtful; see the notes after them.", "values": {"host_band_gap_eV": 2.62, "stable_charges": [3, 1, 0, -1], "further_charges_may_be_stable": true, "transition_levels": [{"charges": "+3/+1", "above_valence_band_eV": 1.19, "below_conduction_band_eV": 1.43}, {"charges": "+1/0", "above_valence_band_eV": 1.58, "below_conduction_band_eV": 1.04}, {"charges": "0/-1", "above_valence_band_eV": 1.6, "below_conduction_band_eV": 1.02}]}, "structure": {"cell": {"a": 14.276, "c": 8.783}, "sites": [["Ag", "8b", 0.0001, 0.2295, 0], ["Ag", "8b", 0.0263, 0.5886, 0.1168], ["Ag", "8b", 0.054, 0.4095, 0.7849], ["Ag", "8b", 0.0595, 0.9169, 0.2253], ["Ag", "8b", 0.1449, 0.1965, 0.7666], ["Ag", "8b", 0.1492, 0.7158, 0.2464], ["Bi", "8b", 0.0986, 0.7783, 0.6299], ["Bi", "8b", 0.0994, 0.2716, 0.3777], ["O", "8b", 0.0376, 0.9075, 0.6637], ["O", "8b", 0.0354, 0.3994, 0.3377], ["O", "8b", 0.0443, 0.2822, 0.6525], ["O", "8b", 0.0429, 0.7945, 0.3617], ["O", "8b", 0.1254, 0.245, 0.1317], ["O", "8b", 0.1277, 0.7558, 0.8762]], "relaxed_in": "r²SCAN", "starting_structure": "a measured one from the Crystallography Open Database"}, "ground_state": {"method": "r²SCAN", "program": "our DFT code", "energy_above_hull_meV_per_atom": 3, "magnetic_order": "none"}, "notes_on_the_results": {"notes": ["VASP then ran HSE06 on five of the defect's structures and on the perfect cell, with the atoms held. Those are the states that were stable in r²SCAN or might become so, and the hybrid hasn't tested any other charge. The valence-band top is the perfect cell's highest level, moved by r²SCAN's step from its k-point to the true top, and the gap of 2.6 eV is HSE06's by our DFT code. These values leave out spin–orbit coupling, which narrows the ground state's gap by 0.08 eV.", "As the Fermi level rises through the gap, the defect's charge goes from +3 to +1, then 0, then −1. (+3/+1) lies 1.19 eV above the valence-band top and 1.43 eV below the conduction-band bottom. It takes more than one electron at once (negative U), and there the charge +2 lies 0.51 eV higher. (+1/0) lies 1.58 eV above the valence-band top and 1.04 eV below the conduction-band bottom. (0/−1) lies 1.60 eV above the valence-band top and 1.02 eV below the conduction-band bottom.", "Counting from the valence-band top, the study from r²SCAN's energies, in the same gap, has (+3/+1) at 1.17 eV; (+1/0) at 1.63 eV; (0/−1) at 1.68 eV.", "At a charge of +3, it has 4 O at 2.22 to 2.51 Å, and 2 Ag atoms have moved 1.8 to 2.3 Å away from it. At a charge of +1, it has 3 O at 2.24 to 2.73 Å and 1 Ag at 2.63 Å, and one Ag atom has moved 2.4 Å away from it. At a charge of 0, with one unpaired electron and 55% of the atoms' spin on one Bi, it has 2 O at 2.40 to 2.49 Å and 2 Ag at 2.67 to 2.88 Å, and one Ag atom has moved 2.4 Å away from it. At a charge of −1, it has 2 O at 2.43 to 2.53 Å and 3 Ag at 2.66 to 2.91 Å, and one Ag atom has moved 2.4 Å away from it.", "Each charge's spin was chosen at a k-point that splits degenerate levels, and in PBEsol unless another came close there, so a higher one may be the true one. Only its likeliest places were calculated, so a lower one may have been missed. At a charge of +1, 0 and −1 it has pushed one Ag so far that it may have taken that atom's site, and left that atom as the interstitial. The two may then cost less apart. Only the nearest neighbours are listed, so longer bonds may be left out.", "The charge 0 is stable by only 0.01 eV, which is within this method's error, so it may not be stable at all. In such a compound of Bi, HSE06's gap may be too wide as well as too narrow, and the levels' depths err with it."], "on_the_method": {"known_error": "This sort of defect wasn't checked systematically, but donors' levels deeper than 0.1 eV were 0.3 eV from measured ones on average, and anion vacancies' 0.5 eV."}}, "run_times": {"this_property": ["Our DFT code, HSE06 single point with band energies (56 atoms, 2×2×2 k-mesh, bands at 2 k-points): 8.8 min on 32 vCPUs (Intel Xeon).", "Our DFT code, r²SCAN single point with band energies (56 atoms, 24 k-points, bands at 4 k-points): 39 s on 16 vCPUs (Intel Xeon).", "Our DFT code, r²SCAN DFPT Γ-point phonons, permittivity and Born charges with their ground state (56 atoms, 3×3×3 k-mesh, further k-points of its own for the field's response): 21 min on 16 vCPUs (Intel Xeon).", "pydefect, finite-size charge corrections, 29 runs: 2 to 3 s each on 4 vCPUs (AMD EPYC), summing to 66 s.", "Its runs, timed or not, include those on the perfect crystal, and the semilocal search for the defect's structures."]}}